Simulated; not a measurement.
{"subject": "A step of wet etching: the Si–N bond of Si(OSiH₃)₃–NHSiH₃, attacked in water by OH⁻ with N(CH₃)₄⁺, with 3 further water molecules", "context": "The cluster is a free molecule that stands for one site of silicon oxynitride, with no lattice to hold it. The etchant is met in concentrated TMAH. Clusters and etchants are crossed systematically, so this needn't be a workable etch, and one step's rate isn't a film's etch rate.", "cluster_smiles": "[SiH3]O[Si:1](O[SiH3])(O[SiH3])[NH:2][SiH3]", "etchant_smiles": "[OH-:3].C[N+](C)(C)C", "numbered_atoms": "1 is the centre, 2 leaves it, and 3 or an atom like it attacks. Protons on N, O, S and halogens are free to move, so the names are of the starting forms.", "total_charge": 0, "method": {"search": "A learned potential (OrbMol-v2), with a correction for the solvent that we fitted to DFT, searched at random for the complexes, intermediates and saddles, with protons passing directly or by way of the other molecules. It kept only paths on which the named etchant breaks the named bond, though a water may bind the centre too, and which leave the cluster's other bonds whole. So an attack by another of the molecules, on another bond or on a capping group may be faster. Most of that search ran on a quicker network that we taught to copy the potential, which then refined the lowest. All structures are closed shells, so no path by way of radicals, or of the solid's own electrons and holes, was searched.", "structures_and_vibrations": "B3LYP-D4 in PySCF, in a C-PCM continuum of water with SMD's radii (but at least 2 Å for metals), then converged the lowest candidates, followed each saddle downhill to both its ends by relaxations in short steps, and gave the vibrations, by differences of its forces. Its basis is def2-SVP on H to F, and def2-TZVP on heavier atoms without the main groups' f functions, with diffuse functions on N, chalcogens and halogens. Every structure, vibration and energy here is from DFT or beyond. ", "energies": "Final energies are single points by PySCF, in the def2-TZVPD basis with density fitting, in SMD's continuum of water at 25 °C, with SMD18's radii for Br and I and at least 2 Å for each metal. Elements past Kr have def2's scalar-relativistic core potentials, and there is no other relativity, no spin–orbit coupling and no counterpoise correction. The second continuum is C-PCM, with 1.2 times the van der Waals radii (1.32 Å for H, and at least 2.4 Å for metals) and no surface tensions. The values in a vacuum are on the same structures. There most ions with two or more negative charges don't bind their last electrons, which only the basis holds in. CCSD(T) is a composite estimate of its basis limit in a vacuum, with ωB97M-V's solvation energy added: Hartree–Fock in quadruple zeta, MP2's correlation extrapolated from triple and quadruple zeta (both by PySCF), and Psi4's DLPNO-CCSD(T) less its local MP2 in triple zeta, with its normal cut-offs, but for a tight one on pairs and looser ones on triples. The bases are jun-cc-pV(n+d)Z for H, B to F and Al to Cl, cc-pwCVnZ for the d block, and aug-cc-pwCVnZ less its highest diffuse shell for the heavier p block, with core potentials from Cu on. The d block's outer cores and the heavier p block's d shells are correlated, and other cores are frozen. On 14 small reactions of ours, the local approximation was 0.014 eV (0.6% of their mean size) from canonical CCSD(T) on average, and at most 0.04 eV (3%), and bound every complex a little too weakly.", "charges_and_bond_orders": "Charges, Wiberg's bond orders (both in intrinsic atomic orbitals) and frontier levels are ωB97M-V's in SMD. Atoms are numbered by their lines in that point's own structure, and angles are in degrees.", "free_energies": "A free energy adds to each method's energy the zero-point and thermal terms of a rigid rotor and harmonic oscillator, with Grimme's free-rotor entropy for soft modes, at 1 mol/L. Each state is the lowest arrangement that was found for it, with no symmetry number or entropy of conformers, so values are for one bond. Changes of conformer and of hydrogen bonds, the moves of protons away from an intermediate's centre or within the reactants' and products' complexes, and a metal's uptake of water are all taken to be fast.", "barriers_and_rates": "The barrier is the largest rise in free energy along the path, from the separate reactants, their complex, or any intermediate that is reached before that rise's top. B3LYP-D4, with estimated thermal terms, judges which minima off the path are so reached. But where such a minimum seemed deep enough to raise the barrier, and its way in lay within about 30 kJ/mol of that top, ωB97M-V at 25 °C settles it for all methods. Every method's barrier is along the path that is lowest by ωB97M-V, which needn't be its own lowest. Rates are Eyring's, with no tunnelling or recrossing. The continuum is that of pure water at 25 °C at every temperature, which is a rough stand-in for a hot or concentrated bath, and its own entropy is counted in the energy. Bringing molecules together costs a gas's entropy here, so a barrier from the separate reactants probably grows too fast with temperature, by roughly 15 kJ/mol in 100 K, and these rates give no reliable activation energy."}, "known_errors": "These calculations missed their check against measurements, in every method. On 31 measured rates of molecules in water, ωB97M-V's barriers are 13 kJ/mol (17%) off on average, which is over a hundredfold in rate. It orders 49 of 53 clearly different pairs of molecules' rates rightly, but its differences are about as far off as the measured ones are large. Against 19 etch rates of Si, Ge and their compounds, each taken as one site's barrier, it's 27 kJ/mol (30%) off, and orders only 16 of 21 clear pairs rightly, so it doesn't predict selectivities. Its 22 activation energies are 30 kJ/mol (51%) too low on average. No molecule tested an oxidation, fluoride's attack on Si, or any bond of Si or Ge but Si–O, and nothing tested HfO₂, ZrO₂, a low-k film or any III–V compound but AlN. For Si–N bonds, ωB97M-V's barriers are 38 kJ/mol (40%) too low on average against six etch rates of silicon nitride, and they wrongly make it faster than silica in dilute HF. Water's own path also runs in such a bath, so a barrier above water's doesn't mean that this etchant slows the step. In our own tests, three new searches in place of the one, with an earlier and less thorough way of following them up, moved 102 barriers by 4 kJ/mol (6%) on average, 13 of them by over 10, and by at most 26. Converging and vibrating the structures again in a triple-zeta basis on every atom moved 21 smaller cases' barriers by 1.2 kJ/mol (1.4%) on average, and by at most 4. The forces leave out the grid's response. Adding it, on a finer grid, moved 34 structures' free energies by 0.3 kJ/mol on average (0.4% of a typical barrier), and by at most 3.", "separate_reactants": {"about": "The zero of every level is the cluster alone at 1 mol/L, and the etchant together with its waters at 1 mol/L, each in the continuum. That leaves out the coming together of C₄H₁₂N⁺ and OH⁻ from a dilute bath, whose free energy is +6 kJ/mol by ωB97M-V at 1 mol/L, from three waters round each.", "cluster": {"centre": "Si3", "centre's_charge": 1.9, "centre's_neighbours": [{"atoms": "Si3–N2", "group": "NH(Si), which leaves", "length_ang": 1.697, "bond_order": 0.79, "charge": -1.2, "hydrogen_bonds_accepted": 0}, {"atoms": "Si3–O4", "group": "O(Si)", "length_ang": 1.627, "bond_order": 0.72, "charge": -1.01, "hydrogen_bonds_accepted": 0, "angle_from_the_leaving_atom": 106}, {"atoms": "Si3–O6", "group": "O(Si)", "length_ang": 1.635, "bond_order": 0.71, "charge": -1.01, "hydrogen_bonds_accepted": 0, "angle_from_the_leaving_atom": 114}, {"atoms": "Si3–O8", "group": "O(Si)", "length_ang": 1.626, "bond_order": 0.73, "charge": -1.01, "hydrogen_bonds_accepted": 0, "angle_from_the_leaving_atom": 112}], "highest_filled_eV": -9.997, "lowest_empty_eV": 0.778}, "etchant_with_its_waters": {"molecules": "C₄H₁₂N⁺ + OH⁻ + 3 H₂O", "highest_filled_eV": -9.823}}, "mechanism": "associative: the centre takes a new group, and the bond breaks afterwards", "lowest_path_found": [{"point": "the reactants' complex", "molecules": "Si₅H₁₃NO₃ + C₄H₁₂N⁺ + OH⁻ + 3 H₂O", "free_energy_at_25_C_kJ_per_mol": {"ωB97M-V": 28.7, "PBE0-D3(BJ)": 26.9, "r²SCAN-D4": 27.0, "LC-ωPBE-D3(BJ)": 29.5, "ωB97M-V in C-PCM": 24.3}, "energy_without_thermal_terms_by_ωB97M-V_kJ_per_mol": -42.8, "centre": "Si3", "centre's_charge": 1.87, "centre's_neighbours": [{"atoms": "Si3–N8", "group": "NH(Si), which leaves", "length_ang": 1.682, "bond_order": 0.83, "charge": -1.22, "hydrogen_bonds_accepted": 0}, {"atoms": "Si3–O2", "group": "O(Si)", "length_ang": 1.639, "bond_order": 0.71, "charge": -1.0, "hydrogen_bonds_accepted": 1, "angle_from_the_leaving_atom": 112}, {"atoms": "Si3–O4", "group": "O(Si)", "length_ang": 1.628, "bond_order": 0.72, "charge": -1.0, "hydrogen_bonds_accepted": 0, "angle_from_the_leaving_atom": 109}, {"atoms": "Si3–O6", "group": "O(Si)", "length_ang": 1.639, "bond_order": 0.7, "charge": -1.0, "hydrogen_bonds_accepted": 1, "angle_from_the_leaving_atom": 113}]}, {"point": "saddle 1", "what": "Between the two ends of its descents, Si3–O18 forms.", "unstable_mode_per_cm": "113i", "that_mode_mostly_changes": ["Si3–O18"], "free_energy_at_25_C_kJ_per_mol": {"ωB97M-V": 34.6, "PBE0-D3(BJ)": 42.0, "r²SCAN-D4": 36.2, "LC-ωPBE-D3(BJ)": 39.9, "ωB97M-V in C-PCM": 33.1}, "energy_without_thermal_terms_by_ωB97M-V_kJ_per_mol": -49.8, "centre": "Si3", "centre's_charge": 1.84, "centre's_neighbours": [{"atoms": "Si3–N8", "group": "NH(Si), which leaves", "length_ang": 1.703, "bond_order": 0.79, "charge": -1.17, "hydrogen_bonds_accepted": 0}, {"atoms": "Si3–O2", "group": "O(Si)", "length_ang": 1.64, "bond_order": 0.71, "charge": -1.0, "hydrogen_bonds_accepted": 0, "angle_from_the_leaving_atom": 121}, {"atoms": "Si3–O4", "group": "O(Si)", "length_ang": 1.64, "bond_order": 0.71, "charge": -1.0, "hydrogen_bonds_accepted": 0, "angle_from_the_leaving_atom": 119}, {"atoms": "Si3–O6", "group": "O(Si)", "length_ang": 1.672, "bond_order": 0.64, "charge": -1.02, "hydrogen_bonds_accepted": 0, "angle_from_the_leaving_atom": 98}, {"atoms": "Si3–O18", "group": "OH", "length_ang": 2.516, "bond_order": 0.15, "charge": -0.9, "hydrogen_bonds_accepted": 2, "angle_from_the_leaving_atom": 77}]}, {"point": "intermediate 1", "what": "an adduct", "molecules": "Si₅H₁₄NO₄⁻ + C₄H₁₂N⁺ + 3 H₂O", "free_energy_at_25_C_kJ_per_mol": {"ωB97M-V": -12.2, "PBE0-D3(BJ)": -6.3, "r²SCAN-D4": -6.4, "LC-ωPBE-D3(BJ)": -9.8, "ωB97M-V in C-PCM": -13.8}, "energy_without_thermal_terms_by_ωB97M-V_kJ_per_mol": -109.4, "centre": "Si3", "centre's_charge": 1.8, "centre's_neighbours": [{"atoms": "Si3–N8", "group": "NH(Si), which leaves", "length_ang": 1.75, "bond_order": 0.71, "charge": -1.16, "hydrogen_bonds_accepted": 1}, {"atoms": "Si3–O2", "group": "O(Si)", "length_ang": 1.791, "bond_order": 0.52, "charge": -1.01, "hydrogen_bonds_accepted": 1, "angle_from_the_leaving_atom": 91}, {"atoms": "Si3–O4", "group": "O(Si)", "length_ang": 1.769, "bond_order": 0.51, "charge": -1.01, "hydrogen_bonds_accepted": 0, "angle_from_the_leaving_atom": 89}, {"atoms": "Si3–O6", "group": "O(Si)", "length_ang": 1.688, "bond_order": 0.64, "charge": -1.0, "hydrogen_bonds_accepted": 0, "angle_from_the_leaving_atom": 121}, {"atoms": "Si3–O10", "group": "OH", "length_ang": 1.703, "bond_order": 0.66, "charge": -0.87, "hydrogen_bonds_accepted": 1, "angle_from_the_leaving_atom": 122}]}, {"point": "saddle 2", "what": "Between the two ends of its descents, Si3–N8 breaks, H32 moves from O10 to O18 and H49 moves from O18 to N8.", "unstable_mode_per_cm": "916i", "that_mode_mostly_changes": ["O18–H49", "N8–H49"], "free_energy_at_25_C_kJ_per_mol": {"ωB97M-V": 39.4, "PBE0-D3(BJ)": 38.3, "r²SCAN-D4": 33.9, "LC-ωPBE-D3(BJ)": 38.4, "ωB97M-V in C-PCM": 37.5}, "energy_without_thermal_terms_by_ωB97M-V_kJ_per_mol": -45.8, "centre": "Si3", "centre's_charge": 1.81, "centre's_neighbours": [{"atoms": "Si3–N8", "group": "NH₂(Si), which leaves", "length_ang": 1.939, "bond_order": 0.49, "charge": -1.03, "hydrogen_bonds_accepted": 0}, {"atoms": "Si3–O2", "group": "O(Si)", "length_ang": 1.757, "bond_order": 0.54, "charge": -1.01, "hydrogen_bonds_accepted": 0, "angle_from_the_leaving_atom": 177}, {"atoms": "Si3–O4", "group": "O(Si)", "length_ang": 1.692, "bond_order": 0.64, "charge": -1.0, "hydrogen_bonds_accepted": 1, "angle_from_the_leaving_atom": 88}, {"atoms": "Si3–O6", "group": "O(Si)", "length_ang": 1.677, "bond_order": 0.65, "charge": -1.0, "hydrogen_bonds_accepted": 0, "angle_from_the_leaving_atom": 87}, {"atoms": "Si3–O10", "group": "OH", "length_ang": 1.675, "bond_order": 0.71, "charge": -0.89, "hydrogen_bonds_accepted": 1, "angle_from_the_leaving_atom": 91}], "other_changing_bonds": [{"atoms": "N8–H49", "length_ang": 1.226, "bond_order": 0.5}, {"atoms": "O18–H49", "length_ang": 1.297, "bond_order": 0.36}]}, {"point": "the products' complex", "molecules": "Si₄H₉O₄⁻ + C₄H₁₂N⁺ + SiH₅N + 3 H₂O", "free_energy_at_25_C_kJ_per_mol": {"ωB97M-V": -45.9, "PBE0-D3(BJ)": -44.0, "r²SCAN-D4": -44.4, "LC-ωPBE-D3(BJ)": -46.0, "ωB97M-V in C-PCM": -44.5}, "energy_without_thermal_terms_by_ωB97M-V_kJ_per_mol": -118.2, "centre": "Si3", "centre's_charge": 1.86, "centre's_neighbours": [{"atoms": "Si3–N8", "group": "NH₂(Si), which leaves", "length_ang": 3.757, "bond_order": 0, "charge": -1.0, "hydrogen_bonds_accepted": 1}, {"atoms": "Si3–O2", "group": "O(Si)", "length_ang": 1.64, "bond_order": 0.69, "charge": -1.01, "hydrogen_bonds_accepted": 0}, {"atoms": "Si3–O4", "group": "O(Si)", "length_ang": 1.649, "bond_order": 0.67, "charge": -1.01, "hydrogen_bonds_accepted": 0}, {"atoms": "Si3–O6", "group": "O(Si)", "length_ang": 1.644, "bond_order": 0.69, "charge": -1.01, "hydrogen_bonds_accepted": 0}, {"atoms": "Si3–O10", "group": "O", "length_ang": 1.582, "bond_order": 0.96, "charge": -1.04, "hydrogen_bonds_accepted": 3}]}], "barrier": {"at_25_C_kJ_per_mol": {"ωB97M-V": 51.6, "PBE0-D3(BJ)": 44.7, "r²SCAN-D4": 40.3, "LC-ωPBE-D3(BJ)": 48.2, "ωB97M-V in C-PCM": 51.3}, "range_over_the_methods_kJ_per_mol": 11.3, "that_range_as_percent_of_ωB97M-V's_barrier": 22, "by_ωB97M-V_it_runs": "from intermediate 1 to saddle 2", "its_parts_by_ωB97M-V_kJ_per_mol": {"energy_in_a_vacuum": 21.5, "the_continuum": 42.1, "zero_point_energy": -13.0, "thermal_enthalpy": -0.9, "minus_T_times_entropy": 1.9}, "the_same_rise_by_the_structures'_B3LYP-D4_kJ_per_mol": 45.2}, "rates": [{"celsius": 25, "barrier_by_ωB97M-V_kJ_per_mol": 51.6, "log10_of_the_rate_per_second_with_1_mol_per_L_of_etchant_with_its_parts_together": {"ωB97M-V": 3.7, "PBE0-D3(BJ)": 5.0, "r²SCAN-D4": 5.7, "LC-ωPBE-D3(BJ)": 4.4, "ωB97M-V in C-PCM": 3.8}}, {"celsius": 80, "barrier_by_ωB97M-V_kJ_per_mol": 53.0, "log10_of_the_rate_per_second_with_1_mol_per_L_of_etchant_with_its_parts_together": {"ωB97M-V": 5.0, "PBE0-D3(BJ)": 4.8, "r²SCAN-D4": 5.6, "LC-ωPBE-D3(BJ)": 5.1, "ωB97M-V in C-PCM": 5.2}}], "net_reaction": {"about": "That bond's reaction with the neutral reagent, between separate molecules in the continuum with no explicit water, each at 1 mol/L but for water, which is pure. Against eight measured equilibria, ωB97M-V's net reactions are 28 kJ/mol (109%) too favourable for the four in which HF replaces a borate's OH, and 6 (47%) off on average for the rest.", "smiles": "O + [SiH3]N[Si](O[SiH3])(O[SiH3])O[SiH3] >> N[SiH3] + O[Si](O[SiH3])(O[SiH3])O[SiH3]", "free_energy_at_25_C_kJ_per_mol": {"ωB97M-V": -34.3, "PBE0-D3(BJ)": -31.2, "r²SCAN-D4": -37.1, "LC-ωPBE-D3(BJ)": -28.9, "CCSD(T)": -34.4, "ωB97M-V in C-PCM": -38.7}, "energy_without_thermal_terms_by_ωB97M-V_kJ_per_mol": -17.4}, "other_saddles_or_held_points": {"about": "These are the structures' own B3LYP-D4 energies, with no thermal terms, above the reactants' complex. None is on the paths above.", "list": [{"between": ["the products' complex", "an adduct"], "is_a_saddle": true, "energy_kJ_per_mol": -1.6, "changing_bonds_ang": ["Si–N 2.37", "O–H 1.06", "O–H 1.43"]}, {"between": ["intermediate 1", "an adduct"], "is_a_saddle": true, "energy_kJ_per_mol": 14.1, "changing_bonds_ang": ["N–H 1.26", "O–H 1.25"]}, {"between": ["intermediate 1", "an adduct"], "is_a_saddle": true, "energy_kJ_per_mol": 27.6, "changing_bonds_ang": ["O–H 1.18", "O–H 1.52", "O–H 1.26", "O–H 1.04"]}, {"between": ["the reactants' complex", "an adduct"], "is_a_saddle": true, "energy_kJ_per_mol": 29.9, "changing_bonds_ang": ["Si–O 2.27"]}]}, "starts_in_the_search": 8229, "series": ["Si–NHSiH₃, with NH₂ or OSiH₃ on the centre, in which what changes is the number of OSiH₃ groups on the centre", "Si(OSiH₃)₃–NHSiH₃ with each etchant"], "structures_ang": {"the separate cluster": ["Si -1.515 -2.627 -0.269", "N -1.395 -1.097 0.542", "Si -0.470 0.241 0.056", "O 0.039 -0.096 -1.452", "Si 1.338 -0.160 -2.464", "O 0.831 0.514 1.007", "Si 1.923 -0.288 1.950", "O -1.337 1.615 0.076", "Si -1.200 3.212 0.478", "H -2.203 -3.566 0.648", "H -2.288 -2.540 -1.535", "H -0.168 -3.153 -0.604", "H -1.940 -1.002 1.400", "H 2.587 -0.250 -1.671", "H 1.365 1.059 -3.306", "H 1.194 -1.359 -3.321", "H 3.128 0.563 2.068", "H 1.342 -0.527 3.292", "H 2.277 -1.586 1.326", "H -1.020 3.349 1.943", "H -0.039 3.812 -0.222", "H -2.448 3.885 0.057"], "the reactants' complex": ["Si -3.061 -2.981 -0.934", "O -2.443 -1.683 -0.115", "Si -1.027 -1.204 0.557", "O -0.740 -2.083 1.897", "Si -1.280 -3.179 3.001", "O 0.139 -1.551 -0.542", "Si 1.375 -2.633 -0.739", "N -1.054 0.425 0.978", "Si -1.200 1.092 2.561", "O -1.543 1.983 -1.282", "C 4.198 2.315 0.075", "N 2.785 1.823 0.151", "C 1.875 2.966 0.487", "C 2.680 0.769 1.212", "C 2.383 1.241 -1.170", "O -0.583 0.203 -2.895", "O -3.228 -0.412 -3.533", "O -3.870 0.842 -1.072", "H -4.451 -2.654 -1.315", "H -3.045 -4.166 -0.042", "H -2.243 -3.265 -2.135", "H -0.837 -2.741 4.344", "H -0.704 -4.508 2.689", "H -2.760 -3.252 2.955", "H 2.350 -2.502 0.368", "H 2.025 -2.322 -2.031", "H 0.832 -4.013 -0.760", "H -1.169 1.102 0.184", "H -2.270 0.426 3.350", "H -1.526 2.532 2.419", "H 0.055 0.970 3.349", "H -1.427 2.929 -1.441", "H 4.259 3.079 -0.709", "H 4.850 1.467 -0.166", "H 4.471 2.743 1.047", "H 2.162 3.364 1.467", "H 0.845 2.594 0.509", "H 1.983 3.735 -0.287", "H 3.348 -0.059 0.948", "H 2.974 1.210 2.171", "H 1.641 0.424 1.252", "H 2.456 2.025 -1.933", "H 1.353 0.880 -1.091", "H 3.062 0.413 -1.406", "H -0.912 0.961 -2.293", "H -0.237 -0.457 -2.272", "H -3.607 0.000 -2.726", "H -2.260 -0.285 -3.397", "H -3.625 0.073 -0.531", "H -2.999 1.366 -1.152"], "saddle 1": ["Si 0.078 1.002 3.055", "O -0.201 1.156 1.444", "Si -1.431 0.986 0.372", "O -2.862 1.430 1.041", "Si -4.201 0.772 1.725", "O -1.137 2.269 -0.659", "Si -0.622 3.817 -0.544", "N -1.404 -0.260 -0.788", "Si -1.490 -0.044 -2.501", "O -3.316 -2.889 0.618", "C 3.047 0.046 0.435", "N 2.987 -0.059 -1.059", "C 2.085 -1.194 -1.441", "C 2.450 1.221 -1.624", "C 4.363 -0.305 -1.599", "O -1.007 -3.789 -0.677", "O 0.274 -2.518 1.441", "O -1.851 -1.078 1.747", "H -1.179 1.083 3.836", "H 0.776 -0.267 3.358", "H 0.959 2.128 3.452", "H -4.746 -0.342 0.916", "H -5.214 1.858 1.759", "H -3.968 0.327 3.119", "H -0.896 4.494 -1.834", "H -1.332 4.537 0.545", "H 0.837 3.874 -0.272", "H -1.531 -1.210 -0.451", "H -2.657 0.775 -2.923", "H -0.278 0.588 -3.075", "H -1.633 -1.396 -3.099", "H -2.789 -2.150 1.095", "H 3.426 -0.901 0.837", "H 3.717 0.872 0.702", "H 2.034 0.242 0.803", "H 2.040 -1.250 -2.535", "H 2.498 -2.121 -1.026", "H 1.090 -0.999 -1.025", "H 2.421 1.135 -2.716", "H 1.441 1.379 -1.231", "H 3.111 2.041 -1.319", "H 5.005 0.537 -1.315", "H 4.743 -1.239 -1.169", "H 4.298 -0.386 -2.691", "H -1.902 -3.540 -0.354", "H -4.005 -2.424 0.120", "H 1.001 -1.919 1.222", "H -0.538 -1.912 1.597", "H -0.423 -3.377 0.001", "H -2.068 -1.001 2.686"], "intermediate 1": ["Si -0.510 2.449 1.823", "O -0.386 2.036 0.247", "Si -1.275 0.771 -0.657", "O -2.146 -0.474 -1.563", "Si -3.386 -0.641 -2.595", "O -1.914 0.210 0.801", "Si -2.830 -1.093 1.186", "N 0.220 0.127 -1.298", "Si 0.330 -1.410 -2.090", "O -2.157 1.974 -1.478", "C 0.789 -1.772 1.895", "N 2.204 -1.475 2.291", "C 2.219 -0.856 3.656", "C 2.994 -2.749 2.311", "C 2.813 -0.525 1.305", "O 1.161 3.689 -1.334", "O 0.874 1.916 -3.545", "O -1.765 2.601 -4.126", "H -0.047 1.390 2.754", "H 0.368 3.633 2.032", "H -1.890 2.845 2.214", "H -3.071 -0.103 -3.947", "H -4.623 0.037 -2.121", "H -3.688 -2.090 -2.745", "H -3.020 -1.058 2.659", "H -2.163 -2.372 0.837", "H -4.171 -1.059 0.550", "H 1.071 0.456 -0.846", "H 1.789 -1.678 -2.254", "H -0.223 -2.561 -1.332", "H -0.260 -1.414 -3.451", "H -1.986 2.326 -3.203", "H 0.356 -2.455 2.635", "H 0.794 -2.240 0.905", "H 0.231 -0.831 1.866", "H 1.635 0.071 3.622", "H 1.773 -1.564 4.364", "H 3.260 -0.644 3.930", "H 2.537 -3.430 3.039", "H 4.025 -2.514 2.601", "H 2.969 -3.189 1.307", "H 2.214 0.392 1.287", "H 2.810 -0.999 0.317", "H 3.840 -0.307 1.621", "H 1.142 3.195 -2.180", "H 0.620 3.122 -0.735", "H 0.654 1.273 -2.832", "H -0.011 2.177 -3.890", "H -2.214 1.954 -4.692", "H -1.953 2.858 -1.141"], "saddle 2": ["Si -1.610 1.247 2.611", "O -0.270 1.627 1.775", "Si 0.322 1.473 0.128", "O 0.580 3.143 0.059", "Si 0.488 4.241 1.295", "O 1.572 0.471 0.627", "Si 2.144 0.060 2.112", "N 1.065 1.342 -1.658", "Si 2.770 0.930 -1.803", "O -1.137 0.838 -0.395", "C 1.052 -2.810 -0.546", "N -0.253 -3.400 -0.104", "C -0.008 -4.728 0.546", "C -1.146 -3.583 -1.294", "C -0.910 -2.475 0.876", "O -1.109 4.298 -1.987", "O -3.115 2.664 -0.891", "O -0.580 -0.212 -2.747", "H -2.814 1.961 2.105", "H -1.404 1.651 4.027", "H -1.906 -0.210 2.591", "H -0.892 4.420 1.805", "H 0.923 5.533 0.704", "H 1.403 3.912 2.411", "H 2.573 1.251 2.885", "H 3.330 -0.801 1.876", "H 1.162 -0.713 2.908", "H 0.884 2.219 -2.154", "H 2.977 -0.521 -1.616", "H 3.190 1.271 -3.190", "H 3.636 1.702 -0.881", "H -1.103 0.411 -1.303", "H 0.856 -1.836 -1.002", "H 1.698 -2.696 0.333", "H 1.514 -3.489 -1.272", "H 0.644 -4.576 1.414", "H 0.474 -5.390 -0.184", "H -0.972 -5.144 0.861", "H -2.094 -4.015 -0.954", "H -1.313 -2.603 -1.755", "H -0.649 -4.258 -2.001", "H -1.870 -2.911 1.176", "H -0.253 -2.364 1.745", "H -1.062 -1.505 0.391", "H -1.889 3.804 -1.651", "H -0.390 3.980 -1.410", "H -3.443 2.998 -0.043", "H -2.448 1.977 -0.647", "H 0.352 0.557 -2.275", "H -0.967 0.263 -3.496"], "the products' complex": ["Si 2.121 -1.702 -1.218", "O 1.314 -0.722 -0.176", "Si 0.595 -0.629 1.296", "O -0.313 0.747 1.224", "Si -1.054 1.883 2.154", "O -0.460 -1.889 1.358", "Si -1.924 -2.403 1.891", "N 1.920 2.593 -0.111", "Si 3.035 2.182 -1.375", "O 1.620 -0.611 2.500", "C -2.884 0.379 -1.166", "N -2.045 0.012 -2.353", "C -1.640 -1.427 -2.247", "C -0.821 0.879 -2.387", "C -2.836 0.216 -3.609", "O 2.918 1.799 2.505", "O 0.457 -0.976 4.877", "O 3.532 -2.457 2.556", "H 3.524 -1.887 -0.779", "H 2.099 -1.070 -2.556", "H 1.456 -3.027 -1.288", "H -2.510 1.852 1.882", "H -0.816 1.616 3.594", "H -0.520 3.219 1.801", "H -2.669 -3.001 0.758", "H -1.739 -3.425 2.949", "H -2.699 -1.262 2.441", "H 1.618 3.568 -0.078", "H 3.997 3.306 -1.493", "H 3.763 0.945 -1.007", "H 2.406 1.954 -2.705", "H -0.144 -0.222 4.968", "H -2.280 0.241 -0.263", "H -3.184 1.429 -1.263", "H -3.764 -0.273 -1.145", "H -1.001 -1.674 -3.103", "H -2.545 -2.045 -2.254", "H -1.096 -1.568 -1.308", "H -0.224 0.602 -3.262", "H -0.251 0.711 -1.469", "H -1.139 1.926 -2.455", "H -3.730 -0.418 -3.564", "H -2.210 -0.066 -4.463", "H -3.119 1.273 -3.674", "H 2.478 0.911 2.552", "H 2.642 2.146 1.625", "H 3.316 -3.030 3.306", "H 0.902 -0.830 3.994", "H 1.099 1.994 -0.010", "H 2.804 -1.769 2.545"]}, "run_times": ["search by a learned potential (OrbMol-v2) plus a model of solvation (50 atoms): 2,025 s on 32 vCPUs (AMD EPYC).", "convergence of saddles, with the descents to their ends, by B3LYP-D4 in C-PCM water, in PySCF, 6 runs (50 atoms): 1,808 to 6,467 s each on 32 vCPUs (AMD EPYC, Intel Xeon).", "relaxation of the lowest candidates by B3LYP-D4 in C-PCM water, in PySCF, 3 runs (50 atoms): 1,698 to 3,955 s each on 32 vCPUs (AMD EPYC, Intel Xeon).", "vibrations by B3LYP-D4 in C-PCM water, in PySCF, 15 runs (50 atoms): 1,567 to 3,804 s each on 32 vCPUs (AMD EPYC, Intel Xeon).", "def2-TZVPD single points in PySCF, in four functionals in SMD water, and in ωB97M-V also in C-PCM and a vacuum, 6 runs (50 atoms): 1,411 to 2,542 s each on 16 vCPUs (AMD EPYC).", "search by a learned potential (OrbMol-v2) plus a model of solvation, 3 runs (18 to 28 atoms): 213 to 2,044 s each on 16 vCPUs (AMD EPYC).", "relaxation of the lowest candidates by B3LYP-D4 in C-PCM water, in PySCF, 3 runs (18 to 28 atoms): 299 to 419 s each on 8 vCPUs (AMD EPYC).", "vibrations by B3LYP-D4 in C-PCM water, in PySCF, 3 runs (18 to 28 atoms): 315 to 659 s each on 16 vCPUs (AMD EPYC).", "search by a learned potential (OrbMol-v2) plus a model of solvation, 2 runs (3 to 7 atoms): 10 to 22 s each on 4 vCPUs (AMD EPYC).", "relaxation of the lowest candidates by B3LYP-D4 in C-PCM water, in PySCF, 2 runs (3 to 7 atoms): 17 to 19 s each on 4 vCPUs (AMD EPYC).", "vibrations by B3LYP-D4 in C-PCM water, in PySCF, 2 runs (3 to 7 atoms): 7 to 32 s each on 4 vCPUs (AMD EPYC).", "def2-TZVPD single points in PySCF, in four functionals in SMD water, and in ωB97M-V also in C-PCM and a vacuum, 5 runs (3 to 28 atoms): 18 to 758 s each on 4 vCPUs (AMD EPYC, Intel Xeon)."]}